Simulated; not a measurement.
{"formula": "C10H18P2Sn", "space_group": "C2/c", "property": "effective masses", "method": {"name": "r²SCAN+rVV10 without spin–orbit coupling or phonons, as the bare bands' conductivity masses, averaged over each edge's carriers at 300 K", "program": "The DFT code and BoltzTraP2 26.3.1", "known_error": "We have no test on crystals of molecules, whose masses depend strongly on the functional, and whose real carriers often hop as small polarons."}, "notes": ["A carrier's mass is the harmonic mean over directions.", "The distance to the next band is the least at one k-point, among the states within 0.1 eV of the edge.", "Values are capped at 50 mₑ. A heavier mass is only rough, and the interpolation's noise can make it far too light.", "Coordinates of k are in the reciprocal axes of the conventional cell.", "The remaining notes are on the crystal's structure and ground state.", "In a crystal of molecules, the gap in r²SCAN+rVV10 was typically 35 to 45% narrower than by G₀W₀ in our tests."], "values": {"electron_mass_mₑ": 0.73, "electron_masses_by_direction_mₑ": {"along b": 0.4, "along c": 0.69, "normal to the bc plane": 6.6}, "electron_density_of_states_mass_mₑ": 1.0, "effective_density_of_conduction_states_at_300_K_per_cm3": 2.6e+19, "conduction_bottom_at": "zone-boundary point k = (1, 0, 0)", "distance_to_the_next_conduction_band_eV": 0.36, "hole_mass_mₑ": 2.0, "hole_masses_by_direction_mₑ": {"along c": 0.68, "normal to the bc plane": "over 50", "along b": "over 50"}, "hole_density_of_states_mass_mₑ": 7.5, "effective_density_of_valence_states_at_300_K_per_cm3": 5.2e+20, "valence_top_at": "zone-boundary point k = (1, 0, 0)", "distance_to_the_next_valence_band_eV": 0.14}, "structure": {"cell": {"a": 19.471, "b": 5.977, "c": 10.475, "beta": 95.58}, "sites": [["Sn", "4e", 0, 0.0744, 0.25], ["C", "8f", 0.058, 0.2816, 0.7946], ["C", "8f", 0.1323, 0.298, 0.8504], ["C", "8f", 0.1415, 0.1857, 0.9822], ["C", "8f", 0.1521, 0.4538, 0.3665], ["C", "8f", 0.1799, 0.1884, 0.7606], ["P", "8f", 0.0211, 0.3008, 0.6305], ["H", "8f", 0.1079, 0.2633, 0.0475], ["H", "8f", 0.1183, 0.3702, 0.429], ["H", "8f", 0.1288, 0.0079, 0.9757], ["H", "8f", 0.1472, 0.3691, 0.2736], ["H", "8f", 0.1689, 0.0099, 0.7492], ["H", "8f", 0.1738, 0.2659, 0.6654], ["H", "8f", 0.1948, 0.2029, 0.0246], ["H", "8f", 0.2055, 0.4366, 0.4085], ["H", "8f", 0.2339, 0.2074, 0.7986]], "relaxed_in": "r²SCAN+rVV10", "starting_structure": "a measured one from the Crystallography Open Database"}, "ground_state": {"method": "r²SCAN+rVV10", "program": "dft", "energy_above_hull_meV_per_atom": 134, "magnetic_order": "none"}, "notes_on_the_results": {"notes": ["Holes, whose edge lies at the zone-boundary point k = (1, 0, 0): 0.68 mₑ along c, 130 normal to the bc plane and 350 along b, with a harmonic mean of 2.03. Their density-of-states mass, with all bands and valleys, is 7.51 mₑ. At the edge's own wavevector, the next band lies 0.23 eV lower. Among the states within 0.1 eV of the edge, that vertical distance falls to about 0.14 eV.", "The remaining notes are on the crystal's structure and ground state.", "Its volume ends 5% smaller than in the measured structure from which it began. The calculation leaves out thermal and zero-point expansion."]}, "run_times": {"this_property": ["r²SCAN+rVV10 single point with band energies, 6 runs (62 atoms, 16 k-points): from 5 s (bands at 1 k-point) to 45 s (bands at 320 k-points) on 16 vCPUs (AMD EPYC), summing to 2.9 min.", "BoltzTraP2, band interpolation and Boltzmann transport (62 atoms, 6 bands, 472 irreducible k-points): 4 s on 4 vCPUs (Intel Xeon).", "Together these used 46 vCPU-minutes."]}}